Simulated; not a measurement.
{"material": "amorphous SiO₂/largely crystalline HfO₂ with an oxide layer of 50% Ge and 50% Tl", "family": "dipole layers between amorphous silica and largely crystalline hafnia", "design": {"dopant": "Tl", "codopant": "Ge", "share": 50}, "added_cations_1e14_per_cm2": {"Ge": 3.63, "Tl": 3.63}, "method": "Learned potentials made this structure. NEP89 quenched the two films, and PET-MAD relaxed them, and then, with every mass set to 25 u, melted the middle of the stack at 5000 K, held it at 3200 K for 4.5 ps, cooled it to 1400 K in 9 ps and then to 100 K, and relaxed it. r²SCAN at 500 eV (PAW, Γ point, dipole correction) then relaxed it for up to 12 steps, towards 0.12 eV/Å. Atoms tagged 0 stayed where the potentials put them, and those tagged 2 moved as one body. The undoped stacks' and crystalline oxides' values were calculated beforehand in the DFT code, with the same PAW files. A threshold shift is the vacuum step of a blank, which is the same stack with a layer of HfO₂, less this stack's.", "check_against_measurements": "This method missed its check: for six elements, differences between mean shifts were 0.32 V off, where 0.25 was allowed and predicting no change gives 0.44. That supports a large change's direction, and not its size. The other quantities are unchecked. No measured shift was compared for Ge. No measured shift was compared for Tl.", "limits": "There is no silicon channel, gate metal or fixed charge, and the layer was put at the interface by hand. The potentials have no explicit long-range electrostatics. PET-MAD's energies favour large dipoles more than r²SCAN's do, so it probably exaggerates differences between layers. The slab's free faces can set its gap. The melt's height is fixed by an assumed volume for each oxide, which the added thickness mostly repeats.", "note": "This is one small glass. Its step scatters from glass to glass by 0.6 to 1.2 V, depending on the layer, so only the mean of many is a prediction. A state's shares are as the DFT code divides it among the atoms, and another division would give other shares.", "zero_of_the_shifts": "The blank only adds HfO₂ to HfO₂, which should shift nothing, yet its vacuum step lies 0.26 ± 0.05 V from that of the stack with no layer, for an unknown cause. So the zero of these shifts is unsure by about that much, and those from the blank were mostly more negative than the measured ones.", "threshold_shift_of_all_cells_V": {"mean": -0.809, "standard_error": 0.084, "cells": 128, "mean_from_the_stack_with_no_layer": -0.544}, "r2SCAN": {"vacuum_step_hafnia_less_silica_eV": -1.329, "slab_gap_eV": 3.788, "highest_filled_state_shares": {"Si": 0.02, "O": 0.92, "Hf": 0.01, "Tl": 0.04, "Ge": 0.01}, "lowest_empty_state_shares": {"Si": 0.01, "O": 0.41, "Hf": 0.35, "Tl": 0.23, "Ge": 0.0}, "threshold_shift_V": -0.976, "largest_force_left_eV_per_angstrom": 0.298, "dopants": {"Ge": {"effective_coordination_number": 4.21, "oxygen_bond_angstrom": 1.759, "share_of_its_oxygens_on_Si": 0.56, "share_of_its_oxygens_on_Hf": 0.38}, "Tl": {"effective_coordination_number": 3.79, "oxygen_bond_angstrom": 2.664, "share_of_its_oxygens_on_Si": 0.58, "share_of_its_oxygens_on_Hf": 0.58}}, "Si_O_Si_bridges": 40, "oxygens_on_one_Si": 16, "O_O_bonds": 0}, "structure_from_the_learned_potentials": {"cell_angstrom": [10.5, 10.5, 29.0], "elements": "Si O Si Si Si O O Si O O Si O O O O O Si O Si O O O O Si O Si Si O O O O Si O O O Si Si Si O O O Si Si Si Si O Si O O O O O O Si O O Si O O O O O O O O O Si O O Si O O Hf Hf O O O O Hf O Hf O O O O O O O Hf O O O O Hf Hf O O O Hf Hf O O Hf Hf O O O Hf O O O O O O O Hf Hf O Hf O O O O O O O O Hf O Hf O Hf Hf O O Hf O Hf O Hf O Hf Hf O O O Tl O Ge O Ge Tl Ge Tl Tl O O O O O O Ge", "tags": "000101000001100001110101011000110100001110110110101011000011010011101011212221211122111211212222122122212211221122212211112211121211211221221111111111111111111111", "positions_angstrom": [[4.517, 4.554, 6.161], [3.075, 4.313, 6.854], [4.161, 9.939, 6.178], [7.055, 1.277, 14.34], [8.043, 7.101, 6.244], [4.263, 0.371, 10.186], [4.951, 3.144, 5.504], [3.866, 0.668, 8.659], [1.1, 3.578, 8.521], [8.564, 9.489, 8.61], [5.426, 1.963, 6.522], [10.25, 0.444, 10.147], [10.16, 1.257, 12.66], [9.339, 2.092, 8.249], [1.422, 2.11, 6.414], [8.844, 5.83, 5.647], [1.598, 0.598, 6.994], [3.522, 9.529, 12.399], [2.909, 2.625, 12.111], [8.374, 9.634, 11.331], [9.036, 8.365, 6.306], [0.578, 2.451, 15.171], [6.899, 2.22, 7.087], [7.288, 9.296, 12.469], [2.257, 0.732, 8.473], [4.599, 6.731, 10.6], [9.344, 9.586, 10.058], [7.51, 6.721, 7.741], [4.508, 1.939, 7.875], [8.569, 0.456, 6.352], [7.512, 7.823, 13.151], [0.626, 8.27, 11.838], [5.689, 4.797, 7.268], [9.392, 3.802, 13.103], [2.621, 10.382, 5.959], [6.006, 6.187, 8.04], [9.541, 4.578, 6.363], [8.461, 1.982, 6.868], [4.151, 8.252, 10.127], [5.821, 6.228, 9.633], [10.33, 8.305, 10.363], [9.264, 9.726, 7.142], [8.899, 6.952, 13.235], [9.239, 5.926, 16.307], [1.624, 3.633, 6.968], [1.846, 1.768, 11.188], [0.631, 0.747, 11.486], [5.227, 0.574, 5.706], [5.944, 9.469, 11.65], [0.638, 4.596, 6.104], [8.863, 5.919, 11.979], [5.017, 7.252, 7.319], [1.706, 7.117, 11.87], [4.449, 9.526, 11.09], [9.304, 4.631, 7.996], [4.519, 5.859, 5.17], [5.155, 7.275, 5.693], [0.322, 10.137, 7.187], [8.454, 1.9, 14.819], [3.223, 1.696, 13.417], [6.736, 7.377, 5.309], [0.177, 5.12, 16.704], [4.384, 8.617, 5.272], [4.37, 9.854, 7.818], [1.138, 9.796, 11.988], [9.608, 3.763, 10.427], [8.731, 4.311, 11.72], [8.979, 3.137, 5.846], [6.339, 1.22, 15.808], [10.008, 3.449, 8.881], [4.354, 2.893, 11.358], [7.155, 3.94, 11.517], [3.664, 2.89, 22.31], [1.873, 6.538, 19.722], [8.907, 1.48, 21.824], [3.666, 1.518, 23.784], [1.916, 4.008, 22.008], [3.559, 2.736, 19.939], [0.165, 2.894, 22.305], [6.231, 2.068, 13.243], [5.497, 1.203, 19.751], [0.429, 7.92, 19.953], [5.412, 1.48, 21.824], [3.662, 6.778, 23.755], [3.416, 1.485, 16.722], [9.655, 10.073, 19.225], [5.555, 2.207, 18.035], [1.919, 9.265, 21.996], [3.397, 9.139, 18.599], [2.653, 6.441, 14.623], [7.164, 4.339, 23.828], [0.619, 5.042, 19.86], [3.661, 4.336, 23.83], [0.167, 8.148, 22.276], [5.412, 5.486, 23.394], [8.912, 4.005, 22.013], [1.49, 2.558, 18.005], [3.67, 9.574, 23.814], [8.917, 0.224, 23.402], [1.317, 1.019, 16.316], [5.412, 4.006, 22.018], [0.166, 4.338, 23.823], [7.167, 8.145, 22.28], [3.072, 5.811, 12.711], [0.163, 6.778, 23.748], [5.41, 6.733, 21.802], [1.75, 10.325, 18.333], [0.126, 8.853, 18.055], [5.421, 9.263, 21.999], [1.916, 6.738, 21.798], [9.431, 7.313, 17.196], [2.224, 4.011, 12.546], [7.161, 1.52, 23.785], [0.168, 9.576, 23.814], [0.166, 1.519, 23.775], [8.69, 1.154, 19.745], [3.668, 8.146, 22.278], [7.161, 6.778, 23.756], [7.19, 3.728, 18.132], [1.988, 7.697, 17.739], [4.8, 6.852, 12.194], [7.056, 2.651, 20.146], [8.908, 6.735, 21.799], [7.171, 9.575, 23.819], [5.496, 4.743, 18.083], [2.804, 5.318, 18.341], [0.118, 2.346, 20.162], [1.916, 5.486, 23.387], [7.019, 0.03, 19.663], [7.161, 2.892, 22.311], [8.578, 4.736, 19.138], [3.9, 3.59, 17.88], [8.914, 5.486, 23.389], [4.602, 10.057, 14.83], [10.348, 10.194, 16.587], [5.419, 0.224, 23.403], [1.92, 1.482, 21.822], [10.342, 3.816, 18.607], [8.916, 9.263, 21.997], [1.92, 0.224, 23.4], [4.879, 4.604, 13.431], [1.998, 1.459, 19.678], [2.153, 5.75, 16.39], [1.924, 10.285, 14.895], [8.849, 2.345, 18.111], [3.266, 4.21, 16.121], [5.656, 6.308, 14.967], [4.969, 9.772, 17.551], [9.878, 2.375, 13.947], [3.536, 7.856, 20.072], [4.806, 0.52, 16.295], [1.723, 6.609, 9.045], [3.245, 10.49, 13.802], [7.79, 9.37, 16.392], [7.848, 6.919, 19.471], [7.38, 10.294, 13.745], [3.398, 5.667, 10.503], [10.076, 8.023, 13.044], [3.695, 0.156, 19.895], [8.01, 4.931, 16.618], [9.084, 6.326, 14.726], [5.666, 3.485, 12.382]]}, "structure_after_r2SCAN": {"cell_angstrom": [10.5, 10.5, 29.0], "elements": "Si O Si Si Si O O Si O O Si O O O O O Si O Si O O O O Si O Si Si O O O O Si O O O Si Si Si O O O Si Si Si Si O Si O O O O O O Si O O Si O O O O O O O O O Si O O Si O O Hf Hf O O O O Hf O Hf O O O O O O O Hf O O O O Hf Hf O O O Hf Hf O O Hf Hf O O O Hf O O O O O O O Hf Hf O Hf O O O O O O O O Hf O Hf O Hf Hf O O Hf O Hf O Hf O Hf Hf O O O Tl O Ge O Ge Tl Ge Tl Tl O O O O O O Ge", "tags": "000101000001100001110101011000110100001110110110101011000011010011101011212221211122111211212222122122212211221122212211112211121211211221221111111111111111111111", "positions_angstrom": [[4.517, 4.554, 6.161], [3.075, 4.313, 6.854], [4.161, 9.939, 6.178], [7.008, 1.268, 14.28], [8.043, 7.101, 6.244], [4.265, 0.364, 10.177], [4.951, 3.144, 5.504], [3.866, 0.668, 8.659], [1.1, 3.578, 8.521], [8.564, 9.489, 8.61], [5.426, 1.963, 6.522], [10.317, 0.335, 10.059], [9.996, 1.254, 12.457], [9.339, 2.092, 8.249], [1.422, 2.11, 6.414], [8.844, 5.83, 5.647], [1.598, 0.598, 6.994], [3.526, 9.465, 12.349], [2.876, 2.544, 12.112], [8.41, 9.588, 11.303], [9.036, 8.365, 6.306], [0.463, 2.083, 15.021], [6.899, 2.22, 7.087], [7.317, 9.325, 12.442], [2.257, 0.732, 8.473], [4.619, 6.69, 10.591], [9.374, 9.512, 10.03], [7.51, 6.721, 7.741], [4.508, 1.939, 7.875], [8.569, 0.456, 6.352], [7.471, 7.853, 13.121], [0.608, 8.191, 11.845], [5.689, 4.797, 7.268], [9.631, 3.893, 13.013], [2.621, 10.382, 5.959], [6.006, 6.187, 8.04], [9.541, 4.578, 6.363], [8.461, 1.982, 6.868], [4.254, 8.23, 10.118], [5.84, 6.179, 9.631], [10.332, 8.212, 10.354], [9.264, 9.726, 7.142], [8.775, 6.874, 13.144], [8.983, 5.578, 16.113], [1.624, 3.633, 6.968], [1.819, 1.701, 11.177], [0.603, 0.676, 11.437], [5.227, 0.574, 5.706], [5.966, 9.574, 11.666], [0.638, 4.596, 6.104], [8.678, 5.88, 11.869], [5.017, 7.252, 7.319], [1.734, 7.083, 11.877], [4.486, 9.521, 11.069], [9.304, 4.631, 7.996], [4.519, 5.859, 5.17], [5.155, 7.275, 5.693], [0.322, 10.137, 7.187], [8.293, 2.175, 14.548], [3.14, 1.59, 13.409], [6.736, 7.377, 5.309], [-0.113, 4.718, 16.431], [4.384, 8.617, 5.272], [4.37, 9.854, 7.818], [1.054, 9.739, 12.034], [9.59, 3.74, 10.408], [8.736, 4.262, 11.709], [8.979, 3.137, 5.846], [6.391, 1.25, 15.806], [10.008, 3.449, 8.881], [4.314, 2.842, 11.352], [7.212, 3.693, 11.65], [3.353, 2.368, 22.012], [1.564, 6.084, 19.448], [8.596, 0.957, 21.526], [3.355, 0.996, 23.486], [1.606, 3.486, 21.709], [3.153, 2.192, 19.653], [-0.146, 2.372, 22.007], [5.989, 1.85, 13.219], [5.327, 0.467, 19.525], [0.085, 7.453, 19.7], [5.102, 0.958, 21.526], [3.351, 6.256, 23.457], [3.219, 1.193, 16.498], [10.039, 9.947, 19.166], [5.243, 1.564, 17.849], [1.608, 8.743, 21.698], [3.261, 8.65, 18.302], [2.599, 6.225, 14.591], [6.854, 3.817, 23.53], [0.266, 4.638, 19.503], [3.35, 3.814, 23.532], [-0.143, 7.626, 21.978], [5.102, 4.964, 23.096], [8.602, 3.483, 21.715], [1.172, 2.014, 17.757], [3.359, 9.052, 23.516], [8.606, -0.298, 23.104], [1.119, 0.561, 16.095], [5.101, 3.484, 21.72], [-0.144, 3.816, 23.524], [6.856, 7.623, 21.982], [3.086, 5.738, 12.672], [-0.147, 6.256, 23.45], [5.099, 6.211, 21.504], [1.687, 9.816, 17.881], [-0.03, 8.453, 17.856], [5.111, 8.741, 21.701], [1.606, 6.216, 21.5], [9.164, 6.911, 17.082], [2.221, 3.944, 12.538], [6.851, 0.998, 23.487], [-0.142, 9.054, 23.516], [-0.145, 0.997, 23.477], [8.531, 0.671, 19.475], [3.358, 7.624, 21.979], [6.851, 6.256, 23.458], [6.952, 3.06, 17.625], [1.696, 7.238, 17.522], [4.815, 6.753, 12.181], [6.78, 2.014, 19.826], [8.598, 6.212, 21.5], [6.86, 9.053, 23.521], [5.248, 4.079, 17.594], [2.57, 4.864, 18.11], [-0.184, 2.002, 19.911], [1.605, 4.964, 23.088], [6.962, -0.594, 19.403], [6.851, 2.37, 22.013], [8.222, 4.096, 18.756], [3.528, 3.066, 17.65], [8.603, 4.964, 23.09], [4.725, 10.073, 14.789], [10.093, 9.748, 16.357], [5.108, -0.298, 23.105], [1.609, 0.96, 21.524], [10.068, 3.328, 18.307], [8.606, 8.741, 21.698], [1.609, -0.298, 23.102], [4.894, 4.503, 13.451], [1.612, 0.846, 19.408], [1.889, 5.341, 16.177], [1.964, 9.918, 14.748], [8.632, 1.758, 17.781], [2.892, 3.761, 15.894], [5.454, 5.86, 15.346], [4.883, 9.499, 17.475], [9.835, 2.355, 13.776], [3.252, 7.364, 19.789], [4.817, 0.442, 16.347], [1.782, 6.647, 8.967], [3.314, 10.394, 13.784], [7.574, 8.905, 16.007], [7.503, 6.248, 19.187], [7.501, 10.317, 13.724], [3.392, 5.657, 10.44], [10.045, 7.846, 13.022], [3.411, -0.408, 19.665], [7.736, 4.556, 16.305], [8.841, 6.154, 14.592], [5.636, 3.351, 12.403]]}, "run_times": ["melt and quench of 2 cells with the learned potential PET-MAD, 64 runs (162 atoms): 2,270 to 5,699 s each on 4 vCPUs (AMD EPYC, Intel Xeon).", "r²SCAN relaxation, 128 runs (162 atoms): 89 to 699 s each on 16 vCPUs (AMD EPYC, Intel Xeon).", "HSE06 single point, 4 runs (162 atoms): 408 to 1,136 s each on 16 vCPUs (AMD EPYC, Intel Xeon)."]}